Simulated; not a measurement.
{"material": "P2₁3 RhSi(100) on P6₃/mmc Pt₂B(0001)", "family": "joints between two conductors", "design": {"substrate": "Pt2B", "film": "RhSi", "fit": 1}, "method": "One abrupt interface between two stoichiometric slabs in vacuum, at 0 K, with the film strained to the substrate. Indices are on the axes of each space group's standard setting. Each crystal was relaxed beforehand in r²SCAN+rVV10 in VASP. The learned potential PET-MAD ranked its faces and endings, and with D3 chose the arrangement, and but for magnetic metals and some other magnets set the film's thinning and inner displacements and each slab's far face, which DFT holds as they are. r²SCAN+rVV10 in our DFT code (PAW, 480 eV, dipole correction) relaxed up to 6 Å on each side of the interface, and the same atoms of each slab alone, for up to three pairs of endings. The values are those of the pair with the highest work of separation less the cost of its two cuts, which is the potential's less what the bare slabs gain in DFT.", "check_against_measurements": {"summary": "The works were compared with published values for 30 pairs. The 6 pairs of solid elements, whose values rest on estimated surface energies, were 0.27 J/m² off (root mean square), but the 24 of a metal on a carbide, nitride or boride, mostly measured as liquid drops and then raised by 28% (the median by which the solid metals' calculated surface energies exceed their liquids' measured surface tensions), were 1.3 J/m² too high on average, and their differences hardly beat predicting none (1.15 against 1.26 J/m²). The work functions of 41 faces, nearly all of elements, were 0.31 eV off, and 0.11 eV too low on average. Works between other compounds, and the distance, are unchecked. About a fifth of the library was added after this comparison: most of its magnets, ordered alloys and semimetals, every crystal of over 24 atoms, and those with Pr, Nd or a noble gas.", "properties": {"work of separation": {"bar": "missed, with an error in a change of 1.18 J/m², against a bar of 0.45 and 1.44 for predicting no change", "least_change_taken_as_resolved": "1.45 J/m²"}, "contact potential": {"bar": "missed, with an error in a change of 0.41 eV, against a bar of 0.30 and 0.82 for predicting no change", "least_change_taken_as_resolved": "0.45 eV"}}}, "warnings": ["Nothing tests how far the two crystals would react in time, or whether this interface could be grown. Other faces, endings or oxygen contents can give very different values."], "substrate": {"formula": "Pt2B", "space_group": "P6_3/mmc", "lattice_lengths_A": [2.923, 2.923, 10.326], "face": "(0001)", "cells_in_the_ending": 1, "outer_planes_before_relaxing": "Pt, B at 1.4 Å, Pt at 2.8 Å", "on_the_relaxed_bare_face": "each element's outermost atom lies at a depth of 0.0 Å for Pt and 1.4 Å for B", "bare_work_function_eV": 5.42}, "film": {"formula": "RhSi", "space_group": "P2_13", "lattice_lengths_A": [4.678, 4.678, 4.678], "face": "(100)", "cells_in_the_ending": 1, "outer_planes_before_relaxing": "RhSi, RhSi at 0.9 Å, RhSi at 2.3 Å", "on_the_relaxed_bare_face": "each element's outermost atom lies at a depth of 0.0 Å for Rh and 0.0 Å for Si", "note": "The lattice lengths are the unstrained crystal's, and the bare levels the strained film's.", "bare_work_function_eV": 4.54}, "fit": "5 cells of RhSi(100) on 15 of Pt₂B(0001), with [02-1] along [7-5-20], in 111.0 Å² and 235 atoms; the film is strained by +2.7% and −1.2% in the plane and −0.4% along its normal", "values": {"work_of_separation_J_per_m2": 3.23, "shortest_distance_across_A": 2.32, "contact_potential_eV": -0.87}, "standard_errors": {}, "definitions": {"work_of_separation_J_per_m2": "The energy to part the interface into two relaxed slabs, with the film still strained.", "shortest_distance_across_A": "The shortest distance between an atom of the substrate and one of the film.", "contact_potential_eV": "The film's work function less the substrate's, on the bare faces that join."}, "search": ["the learned potential PET-MAD, with D3's dispersion, relaxed 32 placings, and has a work of separation of 3.25 J/m² for this one", "Pt₂B ends, before relaxing and in one cell of its face, in Pt, B at 1.4 Å, Pt at 2.8 Å", "RhSi ends, before relaxing and in one cell of its face, in RhSi, RhSi at 0.9 Å, RhSi at 2.3 Å", "RhSi is chiral, and the search may have laid it in either hand"], "other_endings": [], "bonding": "shortest distance across 2.32 Å (Si–Pt, the film's atom first); contacts within 1.17 times their covalent radii and 0.7 Å of both atoms' shortest: Si–Pt 11.7 per nm² at 2.32–2.84 Å, Rh–Pt 16.2 per nm² at 2.51–3.15 Å", "structure": {"cell_A": [[-2.923, 10.127, 0.0], [-10.231, -2.532, 0.0], [0.0, 0.0, 38.4]], "symbols": "Pt B Pt Pt B Pt Pt B Pt Pt B Pt Pt B Pt Pt B Pt Pt B Pt Pt B Pt Pt B Pt Pt B Pt Pt B Pt Pt B Pt Pt B Pt Pt B Pt Pt B Pt Pt B Pt Pt B Pt Pt B Pt Pt B Pt Pt B Pt Pt B Pt Pt B Pt Pt B Pt Pt B Pt Pt B Pt Pt B Pt Pt B Pt Pt B Pt Pt B Pt Pt B Pt Pt B Pt Pt B Pt Pt B Pt Pt B Pt Pt B Pt Pt B Pt Pt B Pt Pt B Pt Pt B Pt Pt B Pt Pt B Pt Pt B Pt Pt B Pt Pt B Pt Pt B Pt Rh Si Si Rh Rh Si Si Rh Rh Si Si Rh Rh Si Si Rh Rh Si Si Rh Rh Si Si Rh Rh Si Si Rh Rh Si Si Rh Rh Si Si Rh Rh Si Si Rh Rh Si Si Rh Rh Si Si Rh Rh Si Si Rh Rh Si Si Rh Rh Si Si Rh Rh Si Si Rh Rh Si Si Rh Rh Si Si Rh Rh Si Si Rh Rh Si Si Rh Rh Si Si Rh Rh Si Si Rh Rh Si Si Rh Rh Si Si Rh Rh Si Si Rh", "substrate_atoms": 135, "positions_from_the_learned_potential_A": [[-8.77, 1.68, 6.62], [-7.3, 0.84, 7.97], [-8.77, 1.69, 9.42], [-7.31, 0.84, 11.79], [-8.77, 1.69, 13.18], [-7.31, 0.84, 14.57], [-8.73, 1.65, 16.95], [-7.25, 0.84, 18.42], [-8.73, 1.72, 19.74], [-10.23, 4.21, 6.62], [-8.76, 3.37, 7.97], [-10.23, 4.22, 9.42], [-8.77, 3.38, 11.79], [-10.23, 4.22, 13.18], [-8.77, 3.38, 14.57], [-10.21, 4.21, 16.8], [-8.73, 3.36, 18.22], [-10.22, 4.17, 19.48], [-11.69, 6.75, 6.62], [-10.23, 5.91, 7.97], [-11.69, 6.75, 9.42], [-10.23, 5.91, 11.79], [-11.69, 6.75, 13.18], [-10.23, 5.91, 14.57], [-11.71, 6.78, 16.92], [-10.23, 5.89, 18.24], [-11.66, 6.7, 19.67], [-5.84, 1.68, 6.62], [-4.38, 0.84, 7.97], [-5.84, 1.69, 9.42], [-4.38, 0.84, 11.79], [-5.85, 1.69, 13.18], [-4.38, 0.84, 14.57], [-5.85, 1.67, 16.98], [-4.36, 0.86, 18.32], [-5.72, 1.77, 19.8], [-7.31, 4.21, 6.62], [-5.84, 3.37, 7.97], [-7.3, 4.22, 9.42], [-5.85, 3.38, 11.79], [-7.31, 4.22, 13.18], [-5.85, 3.38, 14.57], [-7.27, 4.24, 16.98], [-5.82, 3.37, 18.27], [-7.29, 4.16, 19.78], [-8.77, 6.75, 6.62], [-7.3, 5.91, 7.97], [-8.77, 6.75, 9.42], [-7.31, 5.91, 11.79], [-8.77, 6.75, 13.18], [-7.31, 5.91, 14.57], [-8.78, 6.77, 16.97], [-7.36, 5.92, 18.32], [-8.77, 6.62, 19.84], [-7.31, -0.85, 6.62], [-8.76, 8.44, 7.97], [-7.3, -0.84, 9.42], [-8.77, 8.44, 11.79], [-7.31, -0.84, 13.18], [-8.77, 8.44, 14.57], [-7.3, -0.85, 16.93], [-8.76, 8.39, 18.35], [-7.3, -0.89, 19.68], [-2.92, 1.68, 6.62], [-1.46, 0.84, 7.97], [-2.92, 1.69, 9.42], [-1.46, 0.84, 11.79], [-2.92, 1.69, 13.18], [-1.46, 0.84, 14.57], [-2.91, 1.68, 16.99], [-1.41, 0.84, 18.35], [-2.84, 1.71, 19.77], [-4.38, 4.21, 6.62], [-2.92, 3.37, 7.97], [-4.38, 4.22, 9.42], [-2.92, 3.38, 11.79], [-4.38, 4.22, 13.18], [-2.92, 3.38, 14.57], [-4.35, 4.2, 16.82], [-2.87, 3.39, 18.36], [-4.38, 4.29, 19.5], [-5.84, 6.75, 6.62], [-4.38, 5.91, 7.97], [-5.84, 6.75, 9.42], [-4.38, 5.91, 11.79], [-5.85, 6.75, 13.18], [-4.38, 5.91, 14.57], [-5.86, 6.76, 16.87], [-4.36, 5.94, 18.16], [-5.84, 6.72, 19.56], [-4.38, -0.85, 6.62], [-5.84, 8.44, 7.97], [-4.38, -0.84, 9.42], [-5.85, 8.44, 11.79], [-4.38, -0.84, 13.18], [-5.85, 8.44, 14.57], [-4.39, -0.84, 16.93], [-5.86, 8.44, 18.24], [-4.42, -0.81, 19.69], [-10.23, -0.85, 6.62], [-8.76, -1.69, 7.97], [-10.23, -0.84, 9.42], [-8.77, -1.69, 11.79], [-10.23, -0.84, 13.18], [-8.77, -1.69, 14.57], [-10.22, -0.84, 16.95], [-8.76, -1.69, 18.32], [-10.21, -0.74, 19.72], [-1.46, 4.21, 6.62], [-10.23, 0.84, 7.97], [-1.46, 4.22, 9.42], [-10.23, 0.84, 11.79], [-1.46, 4.22, 13.18], [-10.23, 0.84, 14.57], [-1.43, 4.21, 17.07], [-10.21, 0.89, 18.35], [-1.48, 4.33, 20.07], [-2.92, 6.75, 6.62], [-11.69, 3.37, 7.97], [-2.92, 6.75, 9.42], [-11.69, 3.38, 11.79], [-2.92, 6.75, 13.18], [-11.69, 3.38, 14.57], [-2.88, 6.79, 16.97], [-11.72, 3.36, 18.32], [-2.95, 6.77, 19.8], [-4.38, 9.28, 6.62], [-2.92, 8.44, 7.97], [-4.38, 9.29, 9.42], [-2.92, 8.44, 11.79], [-4.38, 9.28, 13.18], [-2.92, 8.44, 14.57], [-4.4, 9.3, 16.89], [-2.96, 8.46, 18.3], [-4.41, 9.26, 19.65], [-6.44, 4.49, 31.74], [-5.47, 2.24, 31.78], [-8.17, 2.96, 31.08], [-3.67, 3.71, 30.98], [-8.08, 5.05, 29.51], [-5.8, 3.85, 29.57], [-6.3, 6.58, 28.71], [-7.53, 2.34, 28.69], [-6.38, 4.54, 27.25], [-5.44, 2.16, 27.24], [-8.14, 2.99, 26.39], [-3.72, 3.68, 26.38], [-8.07, 5.04, 24.96], [-5.82, 3.88, 24.9], [-6.3, 6.57, 24.07], [-7.53, 2.38, 24.05], [-6.41, 4.59, 22.57], [-5.42, 2.16, 22.44], [-8.24, 3.07, 21.8], [-3.63, 3.63, 21.91], [-2.93, 7.53, 31.74], [-1.96, 5.28, 31.78], [-4.66, 6.0, 31.08], [-10.39, 4.22, 30.98], [-4.57, 8.09, 29.51], [-2.29, 6.89, 29.57], [-2.79, 9.62, 28.71], [-4.03, 5.38, 28.69], [-2.87, 7.57, 27.25], [-1.93, 5.2, 27.24], [-4.64, 6.01, 26.39], [-10.44, 4.17, 26.39], [-4.56, 8.05, 24.96], [-2.32, 6.86, 24.94], [-2.78, 9.56, 24.14], [-4.04, 5.35, 24.09], [-2.92, 7.47, 22.64], [-1.91, 5.18, 22.52], [-4.62, 6.0, 21.67], [-10.4, 4.28, 22.02], [-3.22, 0.94, 31.74], [-5.17, 8.82, 31.78], [-4.95, -0.59, 31.08], [-0.45, 0.17, 30.98], [-4.86, 1.51, 29.51], [-2.58, 0.3, 29.57], [-3.09, 3.04, 28.71], [-7.24, 8.93, 28.69], [-3.17, 0.99, 27.25], [-5.15, 8.74, 27.24], [-4.94, -0.55, 26.41], [-0.52, 0.14, 26.38], [-4.86, 1.5, 24.96], [-2.6, 0.32, 24.94], [-3.06, 2.98, 24.11], [-7.25, 8.95, 24.15], [-3.2, 0.91, 22.65], [-5.06, 8.72, 22.61], [-5.06, -0.47, 21.93], [-0.42, 0.11, 21.92], [-9.95, 1.45, 31.74], [-8.97, -0.8, 31.78], [-1.44, 2.45, 31.08], [-7.18, 0.67, 30.98], [-1.36, 4.54, 29.51], [-9.31, 0.81, 29.57], [-9.81, 3.54, 28.71], [-0.81, 1.84, 28.69], [-9.89, 1.5, 27.25], [-8.95, -0.88, 27.24], [-1.42, 2.48, 26.4], [-7.25, 0.67, 26.38], [-1.34, 4.51, 24.95], [-9.31, 0.84, 24.9], [-9.77, 3.51, 24.14], [-0.79, 1.83, 24.09], [-9.94, 1.48, 22.6], [-8.92, -0.88, 22.57], [-1.44, 2.41, 21.78], [-7.2, 0.64, 21.9], [-9.66, 8.03, 31.74], [-8.68, 5.78, 31.78], [-11.38, 6.5, 31.08], [-6.89, 7.25, 30.98], [-8.37, -1.53, 29.51], [-9.01, 7.39, 29.57], [-6.59, 0.0, 28.71], [-10.75, 5.89, 28.69], [-9.6, 8.08, 27.25], [-8.66, 5.71, 27.24], [-11.38, 6.54, 26.43], [-6.94, 7.22, 26.39], [-8.37, -1.54, 24.98], [-9.02, 7.39, 24.95], [-6.6, -0.01, 24.12], [-10.77, 5.89, 24.18], [-9.65, 8.03, 22.68], [-8.59, 5.78, 22.33], [-11.43, 6.57, 21.98], [-6.88, 7.4, 21.89]], "relaxed_positions_A": [[-8.77, 1.68, 6.62], [-7.3, 0.84, 7.97], [-8.77, 1.69, 9.42], [-7.31, 0.84, 11.79], [-8.77, 1.69, 13.18], [-7.31, 0.84, 14.57], [-8.74, 1.62, 16.96], [-7.29, 0.81, 18.4], [-8.79, 1.67, 19.76], [-10.23, 4.21, 6.62], [-8.76, 3.37, 7.97], [-10.23, 4.22, 9.42], [-8.77, 3.38, 11.79], [-10.23, 4.22, 13.18], [-8.77, 3.38, 14.57], [-10.19, 4.17, 16.81], [-8.74, 3.32, 18.24], [-10.22, 4.17, 19.49], [-11.69, 6.75, 6.62], [-10.23, 5.91, 7.97], [-11.69, 6.75, 9.42], [-10.23, 5.91, 11.79], [-11.69, 6.75, 13.18], [-10.23, 5.91, 14.57], [-11.72, 6.74, 16.96], [-10.24, 5.86, 18.23], [-11.65, 6.71, 19.69], [-5.84, 1.68, 6.62], [-4.38, 0.84, 7.97], [-5.84, 1.69, 9.42], [-4.38, 0.84, 11.79], [-5.85, 1.69, 13.18], [-4.38, 0.84, 14.57], [-5.85, 1.63, 17.01], [-4.36, 0.84, 18.34], [-5.78, 1.71, 19.8], [-7.31, 4.21, 6.62], [-5.84, 3.37, 7.97], [-7.3, 4.22, 9.42], [-5.85, 3.38, 11.79], [-7.31, 4.22, 13.18], [-5.85, 3.38, 14.57], [-7.27, 4.18, 17.02], [-5.79, 3.33, 18.29], [-7.27, 4.1, 19.79], [-8.77, 6.75, 6.62], [-7.3, 5.91, 7.97], [-8.77, 6.75, 9.42], [-7.31, 5.91, 11.79], [-8.77, 6.75, 13.18], [-7.31, 5.91, 14.57], [-8.78, 6.72, 17.02], [-7.32, 5.85, 18.34], [-8.72, 6.59, 19.85], [-7.31, -0.85, 6.62], [-8.76, 8.44, 7.97], [-7.3, -0.84, 9.42], [-8.77, 8.44, 11.79], [-7.31, -0.84, 13.18], [-8.77, 8.44, 14.57], [-7.28, -0.89, 16.96], [-8.77, 8.36, 18.35], [-7.29, -0.89, 19.7], [-2.92, 1.68, 6.62], [-1.46, 0.84, 7.97], [-2.92, 1.69, 9.42], [-1.46, 0.84, 11.79], [-2.92, 1.69, 13.18], [-1.46, 0.84, 14.57], [-2.91, 1.62, 16.99], [-1.45, 0.82, 18.32], [-2.86, 1.76, 19.77], [-4.38, 4.21, 6.62], [-2.92, 3.37, 7.97], [-4.38, 4.22, 9.42], [-2.92, 3.38, 11.79], [-4.38, 4.22, 13.18], [-2.92, 3.38, 14.57], [-4.35, 4.17, 16.82], [-2.9, 3.34, 18.26], [-4.31, 4.24, 19.49], [-5.84, 6.75, 6.62], [-4.38, 5.91, 7.97], [-5.84, 6.75, 9.42], [-4.38, 5.91, 11.79], [-5.85, 6.75, 13.18], [-4.38, 5.91, 14.57], [-5.87, 6.72, 16.91], [-4.36, 5.88, 18.16], [-5.81, 6.69, 19.62], [-4.38, -0.85, 6.62], [-5.84, 8.44, 7.97], [-4.38, -0.84, 9.42], [-5.85, 8.44, 11.79], [-4.38, -0.84, 13.18], [-5.85, 8.44, 14.57], [-4.4, -0.87, 16.95], [-5.85, 8.4, 18.25], [-4.44, -0.85, 19.68], [-10.23, -0.85, 6.62], [-8.76, -1.69, 7.97], [-10.23, -0.84, 9.42], [-8.77, -1.69, 11.79], [-10.23, -0.84, 13.18], [-8.77, -1.69, 14.57], [-10.2, -0.86, 16.93], [-8.75, -1.7, 18.31], [-10.25, -0.82, 19.67], [-1.46, 4.21, 6.62], [-10.23, 0.84, 7.97], [-1.46, 4.22, 9.42], [-10.23, 0.84, 11.79], [-1.46, 4.22, 13.18], [-10.23, 0.84, 14.57], [-1.42, 4.21, 17.15], [-10.2, 0.82, 18.32], [-1.45, 4.44, 20.45], [-2.92, 6.75, 6.62], [-11.69, 3.37, 7.97], [-2.92, 6.75, 9.42], [-11.69, 3.38, 11.79], [-2.92, 6.75, 13.18], [-11.69, 3.38, 14.57], [-2.89, 6.77, 17.0], [-11.71, 3.36, 18.32], [-2.93, 6.77, 19.82], [-4.38, 9.28, 6.62], [-2.92, 8.44, 7.97], [-4.38, 9.29, 9.42], [-2.92, 8.44, 11.79], [-4.38, 9.28, 13.18], [-2.92, 8.44, 14.57], [-4.39, 9.26, 16.95], [-2.95, 8.43, 18.35], [-4.44, 9.26, 19.7], [-6.43, 4.48, 31.8], [-5.46, 2.24, 31.83], [-8.16, 2.95, 31.14], [-3.66, 3.7, 31.04], [-8.07, 5.05, 29.56], [-5.79, 3.84, 29.63], [-6.29, 6.58, 28.76], [-7.52, 2.34, 28.74], [-6.37, 4.53, 27.31], [-5.43, 2.16, 27.3], [-8.13, 2.98, 26.44], [-3.72, 3.68, 26.42], [-8.06, 5.01, 25.0], [-5.81, 3.88, 24.94], [-6.31, 6.6, 24.09], [-7.48, 2.37, 24.08], [-6.45, 4.63, 22.62], [-5.43, 2.15, 22.48], [-8.23, 3.07, 21.81], [-3.73, 3.66, 21.95], [-2.92, 7.52, 31.8], [-1.95, 5.27, 31.83], [-4.65, 5.99, 31.14], [-10.38, 4.21, 31.04], [-4.56, 8.08, 29.56], [-2.28, 6.88, 29.63], [-2.78, 9.62, 28.76], [-4.02, 5.38, 28.74], [-2.86, 7.57, 27.31], [-1.92, 5.19, 27.3], [-4.64, 6.01, 26.45], [-10.44, 4.18, 26.44], [-4.56, 8.03, 25.0], [-2.31, 6.88, 24.99], [-2.78, 9.58, 24.17], [-4.04, 5.38, 24.11], [-2.93, 7.53, 22.68], [-1.93, 5.22, 22.68], [-4.61, 6.0, 21.7], [-10.44, 4.27, 21.99], [-3.21, 0.94, 31.8], [-5.16, 8.82, 31.83], [-4.94, -0.59, 31.14], [-0.44, 0.16, 31.04], [-4.85, 1.5, 29.56], [-2.57, 0.3, 29.63], [-3.07, 3.03, 28.76], [-7.23, 8.92, 28.74], [-3.16, 0.99, 27.31], [-5.14, 8.74, 27.3], [-4.93, -0.56, 26.46], [-0.51, 0.14, 26.43], [-4.85, 1.46, 25.01], [-2.58, 0.31, 24.97], [-3.08, 2.99, 24.14], [-7.23, 8.95, 24.16], [-3.19, 0.96, 22.67], [-5.08, 8.74, 22.59], [-5.04, -0.45, 21.93], [-0.4, 0.14, 21.92], [-9.94, 1.44, 31.8], [-8.96, -0.8, 31.83], [-1.43, 2.45, 31.14], [-7.17, 0.67, 31.04], [-1.35, 4.54, 29.56], [-9.3, 0.81, 29.63], [-9.8, 3.54, 28.76], [-0.8, 1.83, 28.74], [-9.88, 1.49, 27.31], [-8.94, -0.88, 27.3], [-1.42, 2.47, 26.45], [-7.23, 0.66, 26.42], [-1.34, 4.49, 25.0], [-9.3, 0.82, 24.97], [-9.78, 3.52, 24.16], [-0.8, 1.82, 24.11], [-9.89, 1.51, 22.71], [-8.91, -0.87, 22.68], [-1.4, 2.4, 21.77], [-7.22, 0.64, 21.92], [-9.64, 8.03, 31.8], [-8.67, 5.78, 31.83], [-11.37, 6.5, 31.14], [-6.88, 7.25, 31.04], [-8.36, -1.54, 29.56], [-9.0, 7.39, 29.63], [-6.58, -0.0, 28.76], [-10.74, 5.88, 28.74], [-9.59, 8.08, 27.31], [-8.65, 5.7, 27.3], [-11.36, 6.52, 26.48], [-6.93, 7.23, 26.43], [-8.35, -1.58, 25.03], [-9.0, 7.38, 24.99], [-6.59, -0.01, 24.16], [-10.75, 5.88, 24.19], [-9.64, 8.07, 22.73], [-8.63, 5.77, 22.4], [-11.4, 6.57, 21.99], [-6.93, 7.42, 21.88]], "largest_force_eV_per_A": 0.014}, "run_times": ["structure search with the learned potential PET-MAD and D3 (235 atoms): 326 s on 16 vCPUs (AMD EPYC).", "r²SCAN+rVV10 relaxation of a slab in our DFT code, 3 runs (100 to 235 atoms): 107 to 1,584 s each on 16 vCPUs (Intel Xeon).", "r²SCAN+rVV10 single point of a slab in our DFT code (235 atoms): 822 s on 60 vCPUs (Intel Xeon).", "r²SCAN+rVV10 single point of a slab in our DFT code, 2 runs (100 to 135 atoms): 124 to 448 s each on 16 vCPUs (Intel Xeon)."]}